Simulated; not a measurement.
{"formula": "GaAlSb2", "space_group": "I-42d", "property": "point defect", "of": {"defect": "interstitial Al"}, "method": {"name": "r²SCAN+rVV10 supercell at one k-point, searched from several starting structures in PBEsol, corrected for its size, and set against HSE06's band edges", "program": "VASP 6.6.1, with our DFT code for the band edges and the permittivity, and pydefect 0.10.1 for the correction", "known_error": "This sort of defect wasn't checked systematically, but donors' levels deeper than 0.1 eV were 0.4 eV from measured ones on average, and anion vacancies' 0.6 eV; formation energies were 0.5 eV off for Schottky and Frenkel pairs, nearly all in halides, and a like calculation of neutral oxygen vacancies was 0.8 eV off."}, "notes": ["Charges from +3 to −3 were calculated, in a supercell of 48 atoms whose images lie 11.5 Å apart. There, at one mean-value k-point, away from Γ, VASP relaxed 16 defect structures with PBEsol, and then, with r²SCAN+rVV10, the best at each charge that the defect held. A relaxation stops, often at its first step in the second functional, once it is predicted to gain under 4 meV more in the first or 8 meV in the second, and that gain is counted. One that runs out of steps may have up to 50 meV left. The size correction (after Kumagai and Oba) uses a static permittivity of 13.4 to 13.5 by axis.", "The remaining notes are on the crystal's structure and ground state.", "Without spin–orbit coupling, a narrow gap in r²SCAN+rVV10 of a compound of Sb, Te, Hg or Tl can be too wide as well as too narrow.", "With spin–orbit coupling a gap in r²SCAN+rVV10 is usually too narrow, so it needn't be nearer the real one than the gap without."], "caution": "Some of these results are doubtful; see the notes after them.", "structure": {"cell": {"a": 6.141, "c": 12.228}, "sites": [["Ga", "4a", 0, 0, 0], ["Al", "4b", 0, 0, 0.5], ["Sb", "8d", 0.2476, 0.25, 0.125]], "relaxed_in": "r²SCAN+rVV10", "starting_structure": "a calculated one from the Alexandria database"}, "values": {"host_band_gap_eV": 1.42, "stable_charges": [1, 0], "transition_levels": [{"charges": "+1/0", "above_valence_band_eV": 1.4, "below_conduction_band_eV": 0.01, "kind": "shallow donor"}], "formation_energy_with_fermi_level_at_valence_band_top_eV": {"+3": 2.47, "+2": 1.93, "+1": 1.61, "0": 3.02}, "formation_energy_with_fermi_level_in_mid_gap_eV": 2.32, "growth_for_these_energies": {"favours_the_defect": "most", "chemical_potentials_from_elements_at_0_K_eV": {"Al": -0.06}, "in_equilibrium_with": ["elemental Ga", "solid AlSb from the Materials Project"]}, "opposite_growth": {"chemical_potentials_from_elements_at_0_K_eV": {"Al": -0.47}, "in_equilibrium_with": ["elemental Sb", "solid GaSb from the Materials Project"], "adds_to_formation_energy_eV": 0.41}}, "ground_state": {"method": "r²SCAN+rVV10", "program": "our DFT code", "energy_above_hull_meV_per_atom": 3, "magnetic_order": "none"}, "notes_on_the_results": {"notes": ["Aligned by the mean electrostatic potential, HSE06's valence-band top lies 0.17 eV below r²SCAN+rVV10's, and its conduction-band bottom 0.16 eV above r²SCAN+rVV10's, whose gap is 1.08 eV with the supercell's settings. These values leave out spin–orbit coupling, which narrows the ground state's gap by 0.21 eV. Unless it is said below, a deep level stays put while those edges move, so its depth changes by that edge's shift.", "The level (+1/0) is shallow: no deeper state of its electron was found by a search that began in PBEsol, and a hydrogen-like model with a calculated band mass of 0.2 free-electron masses binds it by roughly 0.015 eV.", "At a charge of +1, it has 2 Al at 2.79 Å, 2 Ga at 2.81 Å and 6 Sb at 3.00 to 3.16 Å.", "These energies put the crystal 3 meV per atom above its competing phases of other formulas, which is within the functional's error, so it is taken as level with them, which narrows the chemical potentials' range or fixes them. From its element at 0 K, whatever else that would form, it costs 0.06 eV less.", "With the Fermi level at the valence-band top, the formation energy is 4.81 eV at a charge of −1, 6.72 eV at −2 and 9.03 eV at −3. By these runs those charges are never stable, and in a larger cell the defect may not keep them.", "At a charge of +3 and +2, where it isn't stable, the last carriers may be the band's own, which only so small a cell holds near the defect. Only its likeliest places were calculated, so a lower one may have been missed. Only the nearest neighbours are listed, so longer bonds may be left out."]}, "run_times": {"this_property": ["Our DFT code, r²SCAN single point, 2 runs (8 atoms): 7 s (36 k-points) and 7 s (200 k-points) on 4 vCPUs (AMD EPYC).", "Our DFT code, r²SCAN single point with band energies, 3 runs (8 atoms): from 7 s (75 k-points, bands at 4 k-points) to 10 s (36 k-points, bands at 49 k-points) on 4 vCPUs (AMD EPYC), summing to 25 s.", "Our DFT code, HSE06 single point with band energies (8 atoms, 75 k-points, bands at 5 k-points): 89 s on 16 vCPUs (AMD EPYC).", "Our DFT code, r²SCAN DFPT Γ-point phonons, permittivity and Born charges with their ground state (8 atoms, 5×5×5 k-mesh, 9×9×9 k-mesh for the density and further k-points of its own for the field's response): 80 s on 16 vCPUs (AMD EPYC).", "pydefect, finite-size charge corrections, 21 runs: 2 to 3 s each on 4 vCPUs, summing to 44 s.", "Its runs, timed or not, include those on the perfect crystal, and any on an element, but not those behind its hull of competing phases."]}}